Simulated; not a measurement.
{"material": "amorphous SiO₂/largely crystalline HfO₂ with an oxide layer of 50% Ge and 50% La", "family": "dipole layers between amorphous silica and largely crystalline hafnia", "design": {"dopant": "Ge", "codopant": "La", "share": 50}, "added_cations_1e14_per_cm2": {"Ge": 3.63, "La": 3.63}, "method": "Learned potentials made this structure. NEP89 quenched the two films, and PET-MAD relaxed them, and then, with every mass set to 25 u, melted the middle of the stack at 5000 K, held it at 3200 K for 4.5 ps, cooled it to 1400 K in 9 ps and then to 100 K, and relaxed it. r²SCAN at 500 eV (PAW, Γ point, dipole correction) then relaxed it for up to 12 steps, towards 0.12 eV/Å. Atoms tagged 0 stayed where the potentials put them, and those tagged 2 moved as one body. The undoped stacks' and crystalline oxides' values were calculated beforehand in the DFT code, with the same PAW files. A threshold shift is the vacuum step of a blank, which is the same stack with a layer of HfO₂, less this stack's.", "check_against_measurements": "This method missed its check: for six elements, differences between mean shifts were 0.32 V off, where 0.25 was allowed and predicting no change gives 0.44. That supports a large change's direction, and not its size. The other quantities are unchecked. No measured shift was compared for Ge.", "limits": "There is no silicon channel, gate metal or fixed charge, and the layer was put at the interface by hand. The potentials have no explicit long-range electrostatics. PET-MAD's energies favour large dipoles more than r²SCAN's do, so it probably exaggerates differences between layers. The slab's free faces can set its gap. The melt's height is fixed by an assumed volume for each oxide, which the added thickness mostly repeats.", "note": "This is one small glass. Its step scatters from glass to glass by 0.6 to 1.2 V, depending on the layer, so only the mean of many is a prediction. A state's shares are as the DFT code divides it among the atoms, and another division would give other shares.", "zero_of_the_shifts": "The blank only adds HfO₂ to HfO₂, which should shift nothing, yet its vacuum step lies 0.26 ± 0.05 V from that of the stack with no layer, for an unknown cause. So the zero of these shifts is unsure by about that much, and those from the blank were mostly more negative than the measured ones.", "threshold_shift_of_all_cells_V": {"mean": -0.325, "standard_error": 0.071, "cells": 128, "mean_from_the_stack_with_no_layer": -0.06}, "r2SCAN": {"vacuum_step_hafnia_less_silica_eV": -0.25, "slab_gap_eV": 3.981, "highest_filled_state_shares": {"O": 0.95, "Si": 0.0, "Hf": 0.04, "Ge": 0.0, "La": 0.0}, "lowest_empty_state_shares": {"O": 0.6, "Si": 0.08, "Hf": 0.05, "Ge": 0.18, "La": 0.09}, "threshold_shift_V": -1.605, "largest_force_left_eV_per_angstrom": 0.068, "dopants": {"Ge": {"effective_coordination_number": 4.14, "oxygen_bond_angstrom": 1.771, "share_of_its_oxygens_on_Si": 0.13, "share_of_its_oxygens_on_Hf": 0.73}, "La": {"effective_coordination_number": 4.89, "oxygen_bond_angstrom": 2.402, "share_of_its_oxygens_on_Si": 0.33, "share_of_its_oxygens_on_Hf": 0.62}}, "Si_O_Si_bridges": 44, "oxygens_on_one_Si": 8, "O_O_bonds": 0}, "structure_from_the_learned_potentials": {"cell_angstrom": [10.5, 10.5, 29.0], "elements": "O O O O O O O O O O Si O O Si O Si O Si Si Si O O Si O Si Si O O O O O O O O O Si Si Si Si O O O O Si Si Si Si O O O O O O Si O Si Si Si O Si Si O O O Si O O O O O O O Hf O O Hf O O O Hf Hf O Hf O Hf Hf Hf Hf O Hf O O Hf O O O Hf Hf Hf O O O O O O O O O O O O Hf Hf O Hf Hf O O O Hf O O Hf O O O O O Hf O O O O O O Hf O O Hf O O O O Hf Ge O O La O Ge O Ge O O O O O La O O O O La La Ge O", "tags": "0000001010011001100101110011100000010111111100110101001010111010101111111112112222111122112121221122222111122212112212111111212121221221221122221111111111111111111111", "positions_angstrom": [[5.554, 1.892, 6.019], [6.562, 4.452, 5.51], [10.26, 9.547, 7.456], [0.335, 1.472, 8.575], [4.855, 10.169, 7.383], [3.696, 0.195, 5.042], [5.845, 3.62, 16.931], [0.95, 10.071, 5.129], [1.812, 8.975, 12.191], [6.982, 8.707, 7.484], [5.445, 3.518, 6.313], [4.179, 7.972, 13.277], [4.469, 0.259, 11.258], [2.313, 3.588, 5.946], [0.058, 5.784, 7.722], [4.63, 6.7, 9.651], [0.566, 6.346, 15.84], [0.138, 5.9, 6.107], [1.889, 1.726, 8.179], [5.447, 7.726, 12.338], [4.656, 7.613, 8.288], [0.83, 6.292, 12.058], [2.756, 8.71, 13.514], [9.573, 3.993, 9.191], [2.177, 0.62, 5.503], [10.296, 10.442, 8.785], [7.324, 3.801, 9.997], [1.914, 0.995, 11.626], [9.218, 2.253, 11.155], [8.821, 9.131, 5.426], [3.919, 3.954, 5.855], [5.776, 3.847, 7.903], [0.394, 7.495, 5.757], [2.238, 0.575, 7.111], [6.264, 9.827, 5.243], [5.958, 10.184, 11.123], [7.304, 8.705, 5.871], [3.361, 1.47, 10.967], [10.491, 5.317, 9.221], [9.148, 4.709, 11.806], [8.843, 0.122, 9.476], [5.891, 5.721, 9.556], [4.913, 7.728, 10.848], [2.115, 5.549, 11.222], [7.601, 5.665, 5.953], [6.919, 4.729, 8.707], [8.785, 0.736, 10.959], [6.334, 9.105, 12.32], [7.612, 5.646, 7.575], [3.177, 6.165, 10.117], [9.173, 5.46, 5.506], [9.912, 10.433, 11.911], [2.057, 3.175, 7.494], [10.387, 9.056, 5.913], [0.8, 9.75, 9.877], [5.102, 0.3, 5.899], [0.742, 7.888, 15.355], [5.566, 8.991, 8.249], [1.241, 4.748, 10.088], [1.035, 10.16, 11.433], [8.822, 3.687, 10.589], [7.103, 7.134, 5.416], [6.311, 6.39, 12.634], [1.957, 2.213, 5.08], [9.724, 6.26, 11.714], [1.336, 4.87, 5.597], [6.102, 9.632, 9.632], [8.783, 7.16, 12.666], [4.008, 2.747, 11.601], [9.734, 6.51, 10.082], [2.955, 1.59, 9.388], [7.262, 0.646, 11.487], [6.45, 1.694, 16.023], [7.714, 5.466, 17.429], [0.88, 9.738, 19.664], [1.262, 7.167, 22.425], [8.255, 6.422, 20.272], [4.356, 1.42, 16.239], [8.261, 5.801, 23.901], [10.012, 4.502, 23.53], [4.764, 1.918, 22.428], [4.764, 5.798, 23.897], [10.09, 5.791, 19.86], [8.22, 1.788, 20.355], [2.837, 0.033, 16.287], [1.258, 8.216, 18.51], [6.51, 9.751, 23.527], [6.514, 4.505, 23.528], [7.131, 8.003, 14.819], [6.617, 0.43, 19.724], [6.51, 8.278, 22.135], [1.332, 4.498, 20.077], [1.261, 1.916, 22.429], [1.23, 7.036, 20.307], [1.26, 8.607, 23.95], [8.26, 0.549, 23.904], [3.783, 3.251, 17.176], [9.775, 0.476, 19.848], [10.01, 9.752, 23.528], [3.013, 3.028, 22.144], [10.012, 3.028, 22.142], [8.259, 8.608, 23.947], [4.765, 3.358, 23.954], [2.706, 1.753, 18.183], [1.283, 1.727, 20.316], [4.739, 6.821, 20.209], [1.952, 4.098, 17.265], [4.758, 0.549, 23.9], [10.012, 8.278, 22.138], [3.012, 8.279, 22.138], [2.892, 10.054, 14.348], [8.261, 7.166, 22.423], [3.009, 5.653, 19.822], [9.798, 4.254, 18.558], [4.761, 7.166, 22.423], [3.013, 4.502, 23.53], [10.18, 1.566, 18.061], [1.262, 5.797, 23.898], [4.297, 8.748, 16.273], [9.57, 5.289, 16.741], [6.111, 5.601, 14.868], [4.104, 4.206, 19.045], [4.646, 8.161, 18.417], [8.749, 5.543, 14.856], [8.262, 3.359, 23.954], [8.284, 9.786, 19.637], [10.009, 5.749, 21.942], [8.662, 1.135, 15.619], [8.262, 1.916, 22.43], [5.275, 6.251, 17.653], [1.261, 3.356, 23.958], [3.004, 0.5, 21.943], [9.992, 8.624, 14.725], [3.012, 5.751, 21.944], [10.007, 0.5, 21.945], [3.168, 0.525, 19.807], [4.761, 8.606, 23.951], [6.509, 0.5, 21.944], [1.041, 3.053, 18.739], [4.933, 9.664, 19.771], [1.259, 0.548, 23.902], [6.513, 5.75, 21.94], [6.514, 3.029, 22.141], [3.01, 9.754, 23.528], [6.208, 5.309, 16.554], [6.485, 8.695, 17.631], [2.862, 7.013, 18.333], [8.409, 9.897, 13.953], [10.214, 6.89, 18.15], [10.142, 1.773, 16.273], [4.754, 1.652, 20.296], [7.568, 6.455, 13.999], [3.669, 3.997, 15.217], [3.01, 9.63, 18.229], [10.186, 3.509, 15.899], [2.868, 4.967, 12.503], [1.969, 7.548, 14.328], [5.111, 3.941, 13.195], [6.38, 10.36, 15.157], [1.193, 1.16, 15.778], [6.691, 1.267, 17.977], [6.479, 2.612, 14.279], [6.464, 5.075, 19.661], [1.694, 4.687, 14.612], [6.019, 8.868, 15.976], [1.294, 8.858, 16.541]]}, "structure_after_r2SCAN": {"cell_angstrom": [10.5, 10.5, 29.0], "elements": "O O O O O O O O O O Si O O Si O Si O Si Si Si O O Si O Si Si O O O O O O O O O Si Si Si Si O O O O Si Si Si Si O O O O O O Si O Si Si Si O Si Si O O O Si O O O O O O O Hf O O Hf O O O Hf Hf O Hf O Hf Hf Hf Hf O Hf O O Hf O O O Hf Hf Hf O O O O O O O O O O O O Hf Hf O Hf Hf O O O Hf O O Hf O O O O O Hf O O O O O O Hf O O Hf O O O O Hf Ge O O La O Ge O Ge O O O O O La O O O O La La Ge O", "tags": "0000001010011001100101110011100000010111111100110101001010111010101111111112112222111122112121221122222111122212112212111111212121221221221122221111111111111111111111", "positions_angstrom": [[5.554, 1.892, 6.019], [6.562, 4.452, 5.51], [10.26, 9.547, 7.456], [0.335, 1.472, 8.575], [4.855, 10.169, 7.383], [3.696, 0.195, 5.042], [5.689, 3.605, 17.014], [0.95, 10.071, 5.129], [1.768, 8.976, 12.211], [6.982, 8.707, 7.484], [5.445, 3.518, 6.313], [4.072, 7.96, 13.283], [4.436, 0.257, 11.249], [2.313, 3.588, 5.946], [0.058, 5.784, 7.722], [4.628, 6.702, 9.669], [0.382, 6.358, 15.862], [0.138, 5.9, 6.107], [1.889, 1.726, 8.179], [5.363, 7.725, 12.374], [4.656, 7.613, 8.288], [0.76, 6.358, 12.02], [2.66, 8.706, 13.565], [9.605, 3.952, 9.182], [2.177, 0.62, 5.503], [10.296, 10.442, 8.785], [7.347, 3.786, 9.966], [1.873, 0.998, 11.629], [9.192, 2.212, 11.147], [8.821, 9.131, 5.426], [3.919, 3.954, 5.855], [5.776, 3.847, 7.903], [0.394, 7.495, 5.757], [2.238, 0.575, 7.111], [6.264, 9.827, 5.243], [5.916, 10.161, 11.134], [7.304, 8.705, 5.871], [3.326, 1.467, 10.976], [10.456, 5.322, 9.224], [9.167, 4.656, 11.802], [8.837, 0.11, 9.464], [5.897, 5.728, 9.558], [4.912, 7.745, 10.852], [2.058, 5.575, 11.257], [7.601, 5.665, 5.953], [6.919, 4.729, 8.707], [8.762, 0.693, 10.958], [6.248, 9.108, 12.367], [7.612, 5.646, 7.575], [3.198, 6.151, 10.196], [9.173, 5.46, 5.506], [9.881, 10.405, 11.92], [2.057, 3.175, 7.494], [10.387, 9.056, 5.913], [0.789, 9.745, 9.881], [5.102, 0.3, 5.899], [0.607, 7.892, 15.377], [5.566, 8.991, 8.249], [1.226, 4.8, 10.079], [1.001, 10.153, 11.445], [8.836, 3.652, 10.573], [7.103, 7.134, 5.416], [6.197, 6.378, 12.688], [1.957, 2.213, 5.08], [9.649, 6.243, 11.72], [1.336, 4.87, 5.597], [6.092, 9.626, 9.637], [8.682, 7.081, 12.694], [3.972, 2.753, 11.589], [9.624, 6.47, 10.074], [2.942, 1.576, 9.39], [7.241, 0.6, 11.489], [6.29, 1.667, 16.118], [7.562, 5.463, 17.503], [0.71, 9.721, 19.726], [1.089, 7.137, 22.519], [8.098, 6.426, 20.362], [4.208, 1.386, 16.348], [8.088, 5.771, 23.994], [9.839, 4.472, 23.623], [4.591, 1.888, 22.522], [4.591, 5.768, 23.991], [9.926, 5.786, 19.942], [8.053, 1.768, 20.444], [2.698, -0.001, 16.356], [1.095, 8.199, 18.575], [6.337, 9.721, 23.621], [6.342, 4.475, 23.622], [7.024, 8.007, 14.844], [6.459, 0.412, 19.822], [6.337, 8.248, 22.229], [1.165, 4.486, 20.169], [1.088, 1.886, 22.523], [1.064, 7.029, 20.384], [1.088, 8.577, 24.044], [8.087, 0.519, 23.998], [3.63, 3.237, 17.286], [9.61, 0.453, 19.942], [9.837, 9.722, 23.622], [2.84, 2.998, 22.237], [9.839, 2.998, 22.235], [8.086, 8.578, 24.041], [4.592, 3.328, 24.048], [2.556, 1.758, 18.291], [1.108, 1.71, 20.402], [4.571, 6.806, 20.291], [1.808, 4.099, 17.356], [4.585, 0.519, 23.993], [9.839, 8.248, 22.232], [2.839, 8.249, 22.231], [2.785, 10.048, 14.405], [8.088, 7.136, 22.516], [2.837, 5.651, 19.916], [9.638, 4.25, 18.639], [4.588, 7.136, 22.517], [2.84, 4.472, 23.624], [10.012, 1.564, 18.153], [1.09, 5.767, 23.992], [4.159, 8.726, 16.331], [9.416, 5.284, 16.818], [5.965, 5.617, 14.949], [3.932, 4.201, 19.149], [4.489, 8.142, 18.483], [8.596, 5.499, 14.92], [8.09, 3.329, 24.048], [8.117, 9.77, 19.72], [9.836, 5.719, 22.036], [8.527, 1.124, 15.699], [8.089, 1.886, 22.523], [5.083, 6.208, 17.723], [1.088, 3.326, 24.051], [2.831, 0.47, 22.037], [9.897, 8.659, 14.703], [2.839, 5.721, 22.037], [9.834, 0.47, 22.038], [3.004, 0.507, 19.891], [4.588, 8.576, 24.045], [6.336, 0.47, 22.037], [0.881, 3.045, 18.836], [4.78, 9.643, 19.832], [1.086, 0.518, 23.996], [6.34, 5.72, 22.034], [6.342, 2.999, 22.234], [2.837, 9.724, 23.622], [6.056, 5.297, 16.634], [6.347, 8.608, 17.683], [2.702, 7.007, 18.419], [8.274, 9.937, 14.011], [10.063, 6.862, 18.212], [9.998, 1.761, 16.369], [4.58, 1.626, 20.386], [7.446, 6.44, 14.059], [3.516, 3.929, 15.294], [2.85, 9.615, 18.298], [10.058, 3.495, 15.988], [2.717, 4.932, 12.562], [1.857, 7.554, 14.376], [4.964, 3.917, 13.301], [6.251, 10.333, 15.252], [1.047, 1.126, 15.882], [6.524, 1.227, 18.06], [6.334, 2.586, 14.371], [6.298, 5.087, 19.746], [1.563, 4.668, 14.713], [5.889, 8.82, 16.032], [1.145, 8.824, 16.597]]}, "run_times": ["melt and quench of 2 cells with the learned potential PET-MAD, 64 runs (166 atoms): 2,904 to 7,029 s each on 4 vCPUs (AMD EPYC, Intel Xeon).", "r²SCAN relaxation, 128 runs (166 atoms): 100 to 1,535 s each on 16 vCPUs (AMD EPYC, Intel Xeon).", "HSE06 single point, 4 runs (166 atoms): 404 to 807 s each on 16 vCPUs (AMD EPYC, Intel Xeon)."]}